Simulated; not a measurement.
{"formula": "AgCuF3", "space_group": "C2/m", "property": "magnetic ground state among collinear orders", "method": {"name": "r²SCAN+U (U = 3 eV on Cu)", "program": "dft", "known_error": "It can choose the wrong order, or give one to a crystal that really has none, and on three antiferromagnets of divalent Cu in our tests, r²SCAN with a U made the strongest coupling 1.3 to 1.9 times the measured one. Its competing phases and elements may have used any of our builds. Put on one zero, their energies agreed within 0.13 meV per atom in nine of ten, but about one magnetic run in fifty ended in another state."}, "notes": ["The moments are spins alone, and a site's is that within a sphere whose radius is about 0.4 of its atom's shortest bond.", "A label such as F2 counts that element's sites, in the structure's order.", "In our tests on five chlorides and bromides, the gap in r²SCAN with a U was up to 1.5 eV too narrow. We have tested no fluoride, whose gap may be several eV too narrow.", "Where Cu is beyond divalent, the gap and the moments can be false: r²SCAN with a U gave both to LaCuO₃, whose films are paramagnetic metals (Wang et al., arXiv:2504.07369, 2025)."], "caution": "Some of these results are doubtful; see the notes after them.", "structure": {"cell": {"a": 10.542, "b": 3.888, "c": 6.436, "beta": 103.32}, "sites": [["Ag", "4i", 0.1157, 0, 0.4177], ["Cu", "4i", 0.3716, 0, 0.0816], ["F", "4i", 0.1453, 0, 0.9287], ["F", "4i", 0.3462, 0, 0.361], ["F", "4i", 0.41, 0, 0.8081]], "relaxed_in": "r²SCAN+U (U = 3 eV on Cu)", "starting_structure": "a calculated one from the Alexandria database"}, "values": {"magnetic_order": "antiferromagnetic", "kind_of_order_is_decided_in_this_method": true, "net_moment_μB_per_formula_unit": 0.0, "site_moments_μB": {"Cu": [0.78, -0.78], "F2": [0.05, -0.05], "F3": [0.05, -0.05]}, "list_of_orders": [{"order": "the ground state's order (spins opposed in none of the Cu–Cu pairs at 3.11 Å, half at 3.20 Å, all at 3.91 Å and all at 5.44 Å)", "energy_meV_per_magnetic_atom": -21}, {"order": "spins opposed in all of the Cu–Cu pairs at 3.11 Å, half at 3.20 Å, all at 3.91 Å and none at 5.44 Å", "energy_meV_per_magnetic_atom": -21}, {"order": "spins opposed in none of the Cu–Cu pairs at 3.11 Å, half at 3.20 Å, all at 3.91 Å and none at 5.44 Å", "energy_meV_per_magnetic_atom": -21}, {"order": "spins opposed in all of the Cu–Cu pairs at 3.11 Å, half at 3.20 Å, all at 3.91 Å and all at 5.44 Å", "energy_meV_per_magnetic_atom": -21}, {"order": "parallel spins", "energy_meV_per_magnetic_atom": 0}]}, "ground_state": {"method": "r²SCAN+U", "program": "dft", "energy_above_hull_meV_per_atom": 15}, "notes_on_the_results": {"notes": ["By their coarse meshes of k-points, the list's energies can be several meV off.", "Another structure of this formula, one from the Materials Project in space group P-1, lies 15 meV per atom below the crystal.", "Spins are parallel out to 3.12 Å, and opposed in half of the Cu–Cu pairs at 3.20 Å and in all at 3.89 Å. The spins form alternating (111) layers, 3.0 Å apart. The pairs that F bridges at over 140° are Cu–F–Cu at 3.89 Å (170°), all opposed.", "This is the lowest state found from 18 collinear starts. The list's distances and energies, per Cu, are from rougher runs with fewer k-points, on the structure relaxed from parallel spins. With the two compared states relaxed and with the full k-points, this state lies 24 meV per Cu below parallel spins. The list leaves out further states, from −0.9 up.", "The electrons with a U may settle in several states, and this is the lowest that a search found in this cell."]}}